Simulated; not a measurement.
{"formula": "TiAl3", "space_group": "I4/mmm", "property": "relaxed structure and ground state", "method": {"name": "optB86b-vdW", "program": "VASP 6.6.1", "in_general": "The crystal is relaxed with density functional theory in VASP, a plane-wave PAW code, using optB86b-vdW, a nonlocal van der Waals functional, with spin. DFT starts from a learned potential's guess (PET-MAD or PET-OMat) where that lies near the starting structure, and from the starting structure too where the guess goes far. A few collinear magnetic orders are tried wherever a moment survives, and the relaxation keeps the starting symmetry unless such an order lowers it. All this is at 0 K, for perfectly ordered crystals, without zero-point energy, spin–orbit coupling or a Hubbard U. VASP gives the energies, forces and stresses, and our own optimiser moves the atoms and the cell, with the stress corrected for the finite cutoff."}, "structure": {"cell": {"a": 3.831, "c": 8.595}, "sites": [["Ti", "2a", 0, 0, 0], ["Al", "2b", 0, 0, 0.5], ["Al", "4d", 0, 0.5, 0.25]], "relaxed_in": "optB86b-vdW", "starting_structure": "a calculated one from the Materials Project", "before_relaxation": {"space_group": "I4/mmm", "cell": {"a": 3.822, "c": 8.561}, "sites": [["Ti", "2a", 0, 0, 0], ["Al", "2b", 0, 0, 0.5], ["Al", "4d", 0, 0.5, 0.25]]}}, "values": {"volume_Å3_per_atom": 15.77, "density_g_per_cm3": 3.39, "formation_energy_eV_per_atom": -0.402, "band_gap_eV": 0.0, "magnetic_order": "none"}, "notes_on_the_results": {"notes": ["Relaxed TiAl₃: space group I4/mmm, 4 atoms in the primitive cell, 15.77 Å³ per atom, 3.39 g/cm³", "Neighbours: Ti has 12 Al (4 at 2.71 and 8 at 2.88 Å) [cuboctahedron]. Al1 has 4 Ti at 2.71 Å and 8 Al at 2.88 Å [cuboctahedron]. Al2 has 8 Al (4 at 2.71 and 4 at 2.88 Å) and 4 Ti at 2.88 Å [cuboctahedron]. The shortest Ti–Ti distance is 3.83 Å.", "Formation energy: −0.402 eV per atom, from ω-Ti (space group P6/mmm; optB86b-vdW puts this form 11 meV per atom lower than hcp Ti) and fcc Al (space group Fm-3m).", "Magnetism: no moments survive from a start with parallel spins.", "Band gap (optB86b-vdW): none, so it is a metal. The density of states at the Fermi level, averaged over about 0.1 eV, is 0.44 per eV per atom."]}, "run_times": {"this_calculation": ["VASP, optB86b-vdW single point (4 atoms, 75 k-points, spin-polarised, light settings): 18 s on 16 vCPUs (Intel Xeon).", "The learned potential PET-OMat, finite-difference Hessian to precondition DFT's relaxation, 2 runs (4 atoms): 7 to 12 s each on 4 vCPUs.", "VASP, optB86b-vdW relaxation, 2 runs (4 atoms, 3 steps): 46 s (400 k-points) and 3.1 min (2,025 k-points) on 16 vCPUs.", "VASP, optB86b-vdW single point with band energies (4 atoms, 800 k-points, bands at 153 k-points): 33 s on 16 vCPUs (AMD EPYC).", "Together these used 77 vCPU-minutes."]}}